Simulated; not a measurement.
{"formula": "Cu3Au3Zn2", "space_group": "Immm", "property": "Mössbauer parameters", "of": {"nucleus": "197Au"}, "method": {"name": "r²SCAN", "program": "dft", "known_error": "Those of linear gold(I) were 11 to 38% too small, and those of square-planar gold(III) up to 1.9 mm/s off, most of all where the measured one is near zero."}, "notes": ["Spin–orbit coupling is left out, which can move the gradients at and beside Au. In our tests it moved some heavy elements' by next to nothing, and Bi's in Bi₂Se₃ by over half."], "values": {"sites": {"Au1": {"isomer_shift_mm_per_s": null, "quadrupole_splitting_mm_per_s": 0.65, "Vzz_1e21_V_per_m2": 6.1, "asymmetry": 0.07, "Vzz_axis": "along a"}, "Au2": {"isomer_shift_mm_per_s": null, "quadrupole_splitting_mm_per_s": 0.44, "Vzz_1e21_V_per_m2": 3.92, "asymmetry": 0.55, "Vzz_axis": "along a"}}}, "structure": {"cell": {"a": 3.741, "b": 3.969, "c": 15.426}, "sites": [["Cu", "2a", 0, 0, 0], ["Cu", "4j", 0.5, 0, 0.3739], ["Au", "2c", 0.5, 0.5, 0], ["Au", "4j", 0.5, 0, 0.1311], ["Zn", "4i", 0, 0, 0.2526]], "relaxed_in": "r²SCAN", "starting_structure": "a calculated one from the Alexandria database"}, "ground_state": {"method": "r²SCAN", "program": "dft", "energy_above_hull_meV_per_atom": 21, "magnetic_order": "none"}, "notes_on_the_results": {"notes": ["The parameters are for atoms at rest. Velocities are for the γ ray of 77.3 keV. The splitting has the sign of eQVzz, for the ground level's tabulated quadrupole moment Q of +547 mb (Stone, IAEA, INDC(NDS)-0833, 2021). A site's number counts its element's sites in the structure's order.", "At Au1 the isomer shift comes out as +1.52 mm/s.", "At Au2 the isomer shift comes out as +2.19 mm/s.", "By Löwdin's projections in the DFT code, Au1's d orbitals hold 9.76 electrons, and dxy + dx²−y² − (dxz + dyz)/2 − dz² is −0.01, with z along the axis of Vzz; Au2's d orbitals hold 9.75 electrons, and dxy + dx²−y² − (dxz + dyz)/2 − dz² is −0.01, with z along the axis of Vzz. These counts move charge from anions to cations, so they compare only between sites with like neighbours, and to about 0.03 electron. A positive imbalance makes Vzz more positive, but uneven p orbitals, which aren't counted, often outweigh it.", "The isomer shift is against a source in Pt, from the density at the nucleus by a straight line that is fitted to the measured shifts of 12 sites. It misses those by nearly a fifth of their range, so the shift isn't given as a value."]}, "run_times": {"this_property": ["r²SCAN single point with electric field gradients (8 atoms, 3,456 k-points): 62 s on 4 vCPUs (Intel Xeon).", "r²SCAN single point with electric field gradients on a coarser k-mesh as a check (8 atoms, 1,728 k-points): 63 s on 4 vCPUs (Intel Xeon).", "r²SCAN single point (8 atoms, 800 k-points): 49 s on 4 vCPUs (AMD EPYC).", "Together these used 12 vCPU-minutes."]}}